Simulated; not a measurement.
{"formula": "Y3Ag3SnS8", "space_group": "R-3m", "property": "Bader charges", "method": {"name": "r²SCAN, with Bader's analysis of the density", "program": "our DFT code", "known_error": "In our tests on over 100 crystals, our DFT code's and VASP's mean charges of an element differed by 0.01 e in the median, and by about 0.3 e at most, in perchlorates, where our DFT code's match a calculation with all the electrons."}, "notes": ["Sites are numbered by element in the order of the structure's list, and are given only where an element's atoms differ by 0.05 e or more.", "A Bader charge is not an oxidation state: in a salt it's usually smaller, and in an alloy it also counts how the atoms share the space.", "Our own script averages the atoms' charges, and gives any maximum of the density on a bond between two like atoms of a non-metal or metalloid to those atoms.", "The values leave out spin–orbit coupling.", "The remaining notes are on the crystal's structure and ground state.", "r²SCAN puts Cu's and Ag's filled d levels too high, so such a compound's gap is typically 0.6 to 1.1 eV too narrow, and can close."], "structure": {"cell": {"a": 7.89, "c": 18.86}, "sites": [["Ag", "9d", 0.5, 0, 0.5], ["Y", "9e", 0.5, 0, 0], ["Sn", "3a", 0, 0, 0], ["S", "6c", 0, 0, 0.2554], ["S", "18h", 0.1564, 0.8436, 0.0779]], "relaxed_in": "r²SCAN", "starting_structure": "a calculated one from the Alexandria database"}, "values": {"mean_charges_e": {"Ag": 0.52, "Y": 2.04, "Sn": 1.7, "S": -1.17}, "charges_of_unlike_sites_e": {"S1": -1.27, "S2": -1.14}, "mean_basin_volumes_Å3": {"Ag": 19.0, "Y": 14.5, "Sn": 14.6, "S": 27.8}}, "ground_state": {"method": "r²SCAN", "program": "our DFT code", "energy_above_hull_meV_per_atom": 43, "magnetic_order": "none"}, "run_times": {"this_property": ["Our DFT code, r²SCAN single point with Bader charges (15 atoms, 5×5×5 k-mesh): 28 s on 4 vCPUs (Intel Xeon)."]}}